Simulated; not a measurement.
{"formula": "Sr7Re4O19", "space_group": "C2/m", "property": "band gap", "method": {"name": "HSE06, without phonons or spin–orbit coupling", "program": "dft", "known_error": "In our one test on a magnet of a 4d or 5d metal HSE06's gap was about 2 eV wider than the measured one, and in 44 magnetic insulators of 3d metals it missed by 0.7 eV on average."}, "notes": ["Whether the gap is direct is judged in the zone of the magnetic cell, which is twice as large as the crystal's primitive cell and folds its bands.", "HSE06 with spin–orbit coupling isn't set up here for magnets.", "Spin–orbit coupling, which is left out, may change this gap.", "An atomic sphere holds only a third to three quarters of a 4d or 5d ion's spin.", "The remaining notes are on the crystal's structure and ground state.", "The ground state's band edges weren't searched for again with spin–orbit coupling, so its gap with that may be too wide. The ground state's two gaps alone don't show whether spin–orbit coupling has inverted the bands.", "The magnetic orders were compared without spin–orbit coupling, which is strong on Re, and can change which is lowest.", "r²SCAN can choose the wrong magnetic order, or give one to a crystal that really has none."], "caution": "Some of these results are doubtful; see the notes after them.", "structure": {"cell": {"a": 13.668, "b": 5.581, "c": 10.385, "beta": 98.59}, "sites": [["Sr", "2a", 0, 0, 0], ["Sr", "4i", 0.0841, 0, 0.6655], ["Sr", "4i", 0.2904, 0, 0.9107], ["Sr", "4i", 0.3601, 0, 0.5437], ["Re", "4i", 0.17, 0, 0.2814], ["Re", "4i", 0.4657, 0, 0.1763], ["O", "2b", 0, 0.5, 0], ["O", "4i", 0.1017, 0, 0.4291], ["O", "4i", 0.1952, 0, 0.1151], ["O", "4i", 0.4543, 0, 0.3538], ["O", "8j", 0.0704, 0.2558, 0.2156], ["O", "8j", 0.1248, 0.255, 0.8741], ["O", "8j", 0.2436, 0.2603, 0.6532]], "relaxed_in": "r²SCAN", "starting_structure": "a measured one from the Crystallography Open Database"}, "values": {"band_gap_eV": 1.12, "gap_type": "indirect", "least_direct_gap_eV": 1.18, "band_gap_with_spin_orbit_eV": null, "sizes_of_the_largest_moments_within_atomic_spheres_μB": {"Re": 0.42}}, "ground_state": {"method": "r²SCAN", "program": "dft", "energy_above_hull_meV_per_atom": 0, "band_gap_eV": 0.26, "band_gap_with_spin_orbit_eV": 0.17, "magnetic_order": "antiferromagnetic"}, "notes_on_the_results": {"notes": ["HSE06's state is the lower of two that were found with the d or f orbitals filled differently, by 5 meV per atom.", "HSE06 can hold up moments and open a false gap in a compound of a 4d or 5d metal that is really a metal, as many ruthenates and molybdates are.", "The remaining notes are on the crystal's structure and ground state.", "In its magnetic order, a distortion strains the crystal by up to 0.2% and shifts atoms by up to 0.01 Å, which is averaged out in the structure that is given."]}, "run_times": {"this_property": ["HSE06 single point with band energies (60 atoms, 8 k-points, bands at 8 k-points, spin-polarised): 3.7 min on 32 vCPUs (AMD EPYC).", "PBEsol+U single point, 5 runs (60 atoms, 4 k-points, spin-polarised): 25 to 58 s each on 4 vCPUs (AMD EPYC), summing to 2.9 min.", "PBEsol+U search for the lowest filling of the orbitals (60 atoms, 4 k-points, spin-polarised, light settings): 6.4 min on 16 vCPUs (AMD EPYC).", "HSE06 single point with band energies, 2 runs (60 atoms, 8 k-points, spin-polarised): 58 min (bands at 8 k-points) and 68 min (bands at 14 k-points) on 32 vCPUs (AMD EPYC).", "Together these used 71 vCPU-hours."]}}